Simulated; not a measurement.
{"formula": "Li2Cu2TeO6", "space_group": "C2/m", "property": "relaxed structure and formation energy", "method": {"name": "r²SCAN+U (U = 3 eV on Cu)", "program": "dft", "known_error": "On oxides, oxysalts and halides of mono- and divalent Cu in our tests, each left out of the fit of its elements' energies, it missed measured formation enthalpies by 0.02 eV per atom on average. Its competing phases and elements may have used one too. Put on one zero, their energies agreed within 0.13 meV per atom in nine of ten, but about one magnetic run in fifty ended in another state."}, "notes": ["A learned potential took the relaxation's first steps, and DFT finished it. No distortion of lower symmetry was looked for, except any that an order of spins or orbitals brings, so the crystal may be unstable against one.", "The values with spin–orbit coupling rest on a further run, with no atom moved and the spins started along c. All the others leave it out.", "The hull is built from a list of measured and predicted phases of these elements, in the same method. Most of those were relaxed by a learned potential and then loosely by DFT, which in a few left the potential's cell as it was.", "The energies of the metals with a U, and of O₂, F₂ and Cl₂, each have a shift that is fitted to measured formation enthalpies.", "A label such as O1 counts that element's sites, in the structure's order.", "The formation energy is relative to bcc Li, Cu's fitted energy, trigonal Te and O₂'s fitted energy.", "Our list of phases has no other structure of this formula, so none was compared.", "Its gap is called direct or indirect in the zone of the magnetic cell, which is twice as large as the crystal's primitive cell and folds its bands.", "In our tests on ten oxides and oxychlorides of divalent Cu, the gap in r²SCAN with a U missed measured ones by 0.4 eV on average, and was from 1.0 too narrow to 0.4 too wide.", "r²SCAN+U can choose the wrong magnetic order, or give one to a crystal that really has none."], "caution": "Some of these results are doubtful; see the notes after them.", "values": {"formation_energy_eV_per_atom": -1.42, "energy_above_hull_meV_per_atom": 0, "band_gap_eV": 2.28, "gap_is_direct": false, "least_direct_gap_eV": 2.33, "density_g_per_cm3": 5.16, "volume_Å3_per_atom": 10.68, "magnetic_order": "antiferromagnetic", "kind_of_order_is_decided_in_this_method": true, "net_moment_μB_per_formula_unit": 0.0, "formation_energy_with_spin_orbit_eV_per_atom": -1.414, "band_gap_with_spin_orbit_eV": 2.28, "dimensions_of_bonding": 3, "is_polar": false, "nearest_neighbours_Å": {"Te–O": 1.93, "Cu–O": 1.96, "Li–O": 2.04}, "neighbours": {"Li": "6 O (2 at 2.04, 2 at 2.12 and 2 at 2.38 Å) [LiO₆ octahedron, uneven bonds, angles 74 to 110°]", "Cu": "6 O (2 at 1.96, 2 at 1.98 and 2 at 2.57 Å)", "Te": "6 O (4 at 1.93 and 2 at 1.96 Å) [TeO₆ octahedron, angles 85 to 95°]", "O1": "1 Te at 1.96 Å, 2 Cu at 1.98 Å and 2 Li at 2.38 Å", "O2": "1 Te at 1.93 Å, 2 Cu at 1.96 and 2.57 Å and 2 Li at 2.04 and 2.12 Å"}, "shortest_distances_of_other_pairs_Å": {"Cu–Cu": 2.81, "Li–Cu": 2.92, "Li–Li": 2.96}, "lowest_mixture_of_other_formulas": [{"formula": "Li2TeO4", "space_group": "P4_122", "share_of_atoms": 0.636, "formation_energy_eV_per_atom": -1.764, "structure_is_from": "the Materials Project"}, {"formula": "CuO", "space_group": "C2/c", "share_of_atoms": 0.364, "formation_energy_eV_per_atom": -0.813, "structure_is_from": "the Materials Project"}], "energy_above_that_mixture_meV_per_atom": -2}, "structure": {"cell": {"a": 5.658, "b": 8.601, "c": 5.343, "beta": 115.42}, "sites": [["Li", "4g", 0, 0.1987, 0], ["Cu", "4h", 0, 0.3365, 0.5], ["Te", "2c", 0, 0, 0.5], ["O", "4i", 0.2366, 0, 0.3179], ["O", "8j", 0.1956, 0.1656, 0.7438]], "relaxed_in": "r²SCAN+U (U = 3 eV on Cu)", "before_relaxation": {"source": "a calculated one from the Materials Project", "space_group": "C2/m", "cell": {"a": 5.804, "b": 8.676, "c": 5.455, "beta": 116.37}, "sites": [["Li", "4g", 0, 0.1907, 0], ["Cu", "4h", 0, 0.3361, 0.5], ["Te", "2c", 0, 0, 0.5], ["O", "4i", 0.2371, 0, 0.3231], ["O", "8j", 0.1894, 0.1662, 0.7464]]}}, "notes_on_the_results": {"notes": ["The relaxed crystal is itself among the listed phases, one from the Materials Project, and the Materials Project or the COD lists a sample in its space group.", "Occupations of the d shells' natural orbitals, out of 1 for each spin, with U = 3 eV on Cu: Cu, majority 1.00 × 3, 0.99 × 2 and minority 1.00 × 3, 0.99, 0.35.", "The electrons with a U may settle in several states, and this is the lowest that a search found in this cell."]}, "run_times": {"relaxation_and_ground_state": ["r²SCAN+U single point, 17 runs: from 7 s (11 atoms, 84 k-points, light settings) to 18 s (22 atoms, 24 k-points, spin-polarised, light settings) on 4 vCPUs (AMD EPYC), summing to 3.8 min.", "r²SCAN+U single point, 7 runs (spin-polarised): from 9 s (22 atoms, 48 k-points, light settings) to 25 s (22 atoms, 168 k-points) on 16 vCPUs (AMD EPYC), summing to 94 s.", "r²SCAN+U search for the lowest filling of the orbitals, 2 runs (spin-polarised, light settings): 10 s (11 atoms, 3×3×3 k-mesh) and 12 s (22 atoms, 12 k-points) on 4 vCPUs (AMD EPYC).", "r²SCAN+U relaxation (11 atoms, 84 k-points, spin-polarised, 6 steps): 12 s on 16 vCPUs (AMD EPYC).", "r²SCAN+U single point with band energies, 4 runs (22 atoms, spin-polarised): from 13 s (32 k-points, bands at 16 k-points) to 47 s (168 k-points, bands at 144 k-points) on 16 vCPUs (AMD EPYC), summing to 2.0 min.", "r²SCAN+U+SOC single point with band energies (22 atoms, 32 k-points, bands at 16 k-points): 1.9 min on 16 vCPUs (AMD EPYC).", "Together these used 1.8 vCPU-hours."]}}